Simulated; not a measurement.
{"formula": "Li2Pt(OH)6", "space_group": "P-3", "property": "infrared spectrum", "method": {"name": "r²SCAN+rVV10, from the harmonic vibrations at Γ and the Born charges, with the response to a field in r²SCAN", "program": "dft", "known_error": "In our tests of r²SCAN on 200 measured infrared and Raman lines of 41 crystals, half of the frequencies were within 1.6% and nine in ten within 7%, soft ones worst, but no intensity was compared with a measurement."}, "notes": ["By symmetry, the optical modes are 7Ag + 7Eg, seen in Raman spectra alone; and 7Au + 7Eu, seen in infrared spectra alone.", "Only a few kinds of bond are examined in naming a mode's motion, so it may also stretch others.", "The lines are at their harmonic, transverse frequencies. Stability away from Γ wasn't calculated. Intensities are areas, averaged over directions and for a mole of the formula as it's written. A relative one has the largest as 100, and is null where symmetry forbids the line. Brackets give the direction of the field that is absorbed. Only the main shares of the kinetic energy are given.", "Harmonic stretches of bonds to H lie several per cent above the real ones.", "The values leave out spin–orbit coupling.", "The remaining notes are on the crystal's structure and ground state.", "In our tests on compounds of Rh, Ir, Pd, Pt or Au with oxygen or a halogen, the gap in r²SCAN+rVV10 was typically 30 to 50% narrower than HSE06's, which may itself be too wide."], "values": {"infrared_active_lines": 14, "strongest_line_cm-1": 3549, "its_intensity_km_per_mol": 4587, "total_intensity_km_per_mol": 10256, "highest_polar_longitudinal_frequency_cm-1": 3632, "lines": [{"frequency_cm-1": 188, "symmetry": "Eg", "relative_intensity": null, "raman_active": true, "kinetic_energy": "O 95%", "motion": "shifts OH groups"}, {"frequency_cm-1": 195, "symmetry": "Ag", "relative_intensity": null, "raman_active": true, "kinetic_energy": "O 94%", "motion": "shifts OH groups"}, {"frequency_cm-1": 247, "symmetry": "Au (∥ c)", "relative_intensity": 6, "raman_active": false, "kinetic_energy": "Li 67%"}, {"frequency_cm-1": 261, "symmetry": "Eu (⊥ c)", "relative_intensity": 16, "raman_active": false, "kinetic_energy": "O 54%, Li 34%", "motion": "shifts OH groups"}, {"frequency_cm-1": 266, "symmetry": "Au (∥ c)", "relative_intensity": 5, "raman_active": false, "kinetic_energy": "O 83%", "motion": "shifts OH groups"}, {"frequency_cm-1": 289, "symmetry": "Ag", "relative_intensity": null, "raman_active": true, "kinetic_energy": "Li 96%"}, {"frequency_cm-1": 289, "symmetry": "Eu (⊥ c)", "relative_intensity": 1, "raman_active": false, "kinetic_energy": "O 78%, Pt 16%", "motion": "shifts OH groups"}, {"frequency_cm-1": 309, "symmetry": "Eg", "relative_intensity": null, "raman_active": true, "kinetic_energy": "O 77%, Li 16%", "motion": "shifts OH groups"}, {"frequency_cm-1": 351, "symmetry": "Ag", "relative_intensity": null, "raman_active": true, "kinetic_energy": "O 91%", "motion": "shifts OH groups"}, {"frequency_cm-1": 357, "symmetry": "Eu (⊥ c)", "relative_intensity": 10, "raman_active": false, "kinetic_energy": "Li 58%, O 35%"}, {"frequency_cm-1": 392, "symmetry": "Eg", "relative_intensity": null, "raman_active": true, "kinetic_energy": "Li 80%, O 18%"}, {"frequency_cm-1": 409, "symmetry": "Au (∥ c)", "relative_intensity": 1, "raman_active": false, "kinetic_energy": "O 79%", "motion": "shifts OH groups"}, {"frequency_cm-1": 525, "symmetry": "Eu (⊥ c)", "relative_intensity": 12, "raman_active": false, "kinetic_energy": "O 77%, Pt 17%", "motion": "shifts OH groups"}, {"frequency_cm-1": 536, "symmetry": "Au (∥ c)", "relative_intensity": 14, "raman_active": false, "kinetic_energy": "O 78%", "motion": "shifts OH groups"}, {"frequency_cm-1": 554, "symmetry": "Eg", "relative_intensity": null, "raman_active": true, "kinetic_energy": "O 94%", "motion": "shifts OH groups"}, {"frequency_cm-1": 567, "symmetry": "Ag", "relative_intensity": null, "raman_active": true, "kinetic_energy": "O 96%", "motion": "shifts OH groups"}, {"frequency_cm-1": 687, "symmetry": "Eg", "relative_intensity": null, "raman_active": true, "kinetic_energy": "H 93%", "motion": "turns OH groups"}, {"frequency_cm-1": 711, "symmetry": "Eu (⊥ c)", "relative_intensity": 21, "raman_active": false, "kinetic_energy": "H 90%", "motion": "turns OH groups"}, {"frequency_cm-1": 749, "symmetry": "Ag", "relative_intensity": null, "raman_active": true, "kinetic_energy": "H 92%", "motion": "turns OH groups"}, {"frequency_cm-1": 829, "symmetry": "Au (∥ c)", "relative_intensity": 10, "raman_active": false, "kinetic_energy": "H 91%", "motion": "turns OH groups"}, {"frequency_cm-1": 1100, "symmetry": "Eu (⊥ c)", "relative_intensity": 8, "raman_active": false, "kinetic_energy": "H 92%", "motion": "turns OH groups"}, {"frequency_cm-1": 1125, "symmetry": "Eg", "relative_intensity": null, "raman_active": true, "kinetic_energy": "H 96%", "motion": "turns OH groups"}, {"frequency_cm-1": 1159, "symmetry": "Au (∥ c)", "relative_intensity": 4, "raman_active": false, "kinetic_energy": "H 95%", "motion": "turns OH groups"}, {"frequency_cm-1": 1187, "symmetry": "Ag", "relative_intensity": null, "raman_active": true, "kinetic_energy": "H 96%", "motion": "turns OH groups"}, {"frequency_cm-1": 3481, "symmetry": "Ag", "relative_intensity": null, "raman_active": true, "kinetic_energy": "H 94%", "motion": "stretches O–H"}, {"frequency_cm-1": 3498, "symmetry": "Eu (⊥ c)", "relative_intensity": 14, "raman_active": false, "kinetic_energy": "H 94%", "motion": "stretches O–H"}, {"frequency_cm-1": 3547, "symmetry": "Eg", "relative_intensity": null, "raman_active": true, "kinetic_energy": "H 94%", "motion": "stretches O–H"}, {"frequency_cm-1": 3549, "symmetry": "Au (∥ c)", "relative_intensity": 100, "raman_active": false, "kinetic_energy": "H 94%", "motion": "stretches O–H"}]}, "structure": {"cell": {"a": 5.315, "c": 4.45}, "sites": [["Li", "2d", "1/3", "2/3", 0.0447], ["Pt", "1a", 0, 0, 0], ["O", "6g", -0.0073, 0.3168, 0.2423], ["H", "6g", 0.138, 0.7743, 0.5879]], "relaxed_in": "r²SCAN+rVV10", "starting_structure": "a calculated one from the Materials Project"}, "ground_state": {"method": "r²SCAN+rVV10", "program": "dft", "energy_above_hull_meV_per_atom": 0, "magnetic_order": "none"}, "notes_on_the_results": {"notes": ["The Born charges, as means over directions and each element's atoms, are 1.12 for Li, 2.54 for Pt, −1.33 for O and 0.54 for H. A line's dipole needn't follow from the mean Born charges, since their principal values run from −2.02 to −0.82 for O and from 0.23 to 0.96 for H."]}, "run_times": {"this_property": ["r²SCAN+rVV10 finite-difference Γ-point phonons with their ground state (15 atoms, 96 k-points): 54 s on 16 vCPUs (Intel Xeon).", "r²SCAN DFPT permittivity and Born charges with their ground state (15 atoms, 96 k-points, further k-points of its own for the field's response): 12 s on 16 vCPUs (AMD EPYC).", "Together these used 18 vCPU-minutes."]}}